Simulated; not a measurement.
{"formula": "InPO4·2H2O", "space_group": "P2_1/c", "property": "band gap", "method": {"name": "HSE06, without phonons or spin–orbit coupling, but for the values that name the coupling", "program": "dft"}, "caution": "The crystal's structure or ground state is in some doubt; see the notes after the results.", "values": {"band_gap_eV": 6.04, "gap_type": "direct", "valence_top_at": "Γ", "conduction_bottom_at": "Γ", "least_direct_gap_eV": 6.04, "band_gap_with_spin_orbit_eV": 6.04}, "structure": {"cell": {"a": 5.385, "b": 10.391, "c": 10.084, "beta": 118.81}, "sites": [["In", "4e", 0.1229, 0.1714, 0.2111], ["H", "4e", 0.0869, 0.0394, 0.7419], ["H", "4e", 0.3751, 0.1546, 0.5288], ["H", "4e", 0.3589, 0.5466, 0.2891], ["H", "4e", 0.4035, 0.6857, 0.0258], ["P", "4e", 0.2676, 0.6431, 0.6742], ["O", "4e", 0.06, 0.6666, 0.7362], ["O", "4e", 0.161, 0.7091, 0.5193], ["O", "4e", 0.1506, 0.5501, 0.2402], ["O", "4e", 0.2961, 0.4966, 0.66], ["O", "4e", 0.42, 0.1377, 0.447], ["O", "4e", 0.4413, 0.2011, 0.7146]], "relaxed_in": "r²SCAN", "starting_structure": "a measured one from the Crystallography Open Database"}, "ground_state": {"method": "r²SCAN", "program": "dft", "energy_above_hull_meV_per_atom": 0, "band_gap_eV": 4.82, "magnetic_order": "none"}, "notes_on_the_results": {"notes": ["Spin–orbit coupling doesn't change the gap in r²SCAN on this structure, and so is taken not to change HSE06's.", "The remaining notes are on the crystal's structure and ground state.", "The crystal's relaxation moved far from the starting structure."], "on_the_method": {"known_error": "In our tests on 19 crystals other than halides to which it gave over 6 eV, HSE06 missed the measured gap, mostly an edge of absorption, by 0.65 eV on average, and was usually too narrow."}}, "run_times": {"this_property": ["HSE06 single point with band energies (48 atoms, 12 k-points, bands at 6 k-points): 38 s on 16 vCPUs (AMD EPYC).", "r²SCAN+SOC single point with band energies (48 atoms, 24 k-points, with a search for the band edges over many further k-points): 32 s on 16 vCPUs (AMD EPYC).", "Together these used 19 vCPU-minutes.", "Of these, the runs added for a study of the band edges with spin–orbit coupling (methods run: r²SCAN+SOC) used 8.5 vCPU-minutes.", "A calculation may also rest on runs that weren't added for it."]}}